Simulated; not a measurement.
{"subject": "a clean grain boundary", "material": "Ta (bcc)", "boundary": "Σ73 (11 -3 4)[11-2] symmetric tilt boundary", "method": "Plane-wave PAW DFT in our DFT code, at 0 K, without vibrations or spin–orbit coupling. The cell is a periodic bicrystal of 184 atoms, with two equivalent boundaries about 13 Å apart. r²SCAN relaxed its atoms (to 0.01 eV/Å, from a shaken start in place of the program's test for saddles) and its third vector, with the other two held at r²SCAN's bulk lattice. The boundary's energy is the bicrystal's excess over the perfect crystal, on the same k-points in the plane. The work of separation is the energy to part one boundary into two faces in the same repeat, so it has no plastic work and no larger reconstruction. The faces are as the cut leaves them, and may keep part of the boundary. r²SCAN relaxed the faces on a coarser mesh, and their energy is on the bicrystal's. The values in PBEsol and RPBE are single points on r²SCAN's structures, scaled evenly to each method's own bulk volume. The bicrystal's mesh has 26 k-points, a Gaussian smearing of 0.15 eV is extrapolated to none, and the smooth cutoff's middle is 450 eV in r²SCAN, 450 eV in PBEsol and 450 eV in RPBE. The search for lower electronic states was on for these energies.", "search": "Potentials only proposed the structures. 9,095 trials, many with annealing, varied the grains' slide and the boundary's number of atoms, in repeats of up to 2 coincidence cells. Most ran on the learned potential NEP89, and the learned potential PET-MAD ranked the best. The first two searches, which were independent, did not end on the same energy. r²SCAN relaxed 9 candidates, and this is the lowest that ended soundly, or the simplest within 0.003 J/m² plus 0.7% of it. The cut is the weakest that the potential found among 146 flat and wavy ones, with the two weakest compared in r²SCAN.", "lab_check": "This sort missed its lab check, of clean boundaries in metals. The median of three of our higher-energy boundaries stood for a polycrystal. The energies were measured hot, and ours are at 0 K. Works of separation are unchecked.", "our_tests": "These are of samples from all our crystals. Of 62 boundaries searched again, about three times as long and from other seeds, 4 fell by 3 to 5% in energy and no other by over 1%. In 30, grains 1.7 times as thick changed the energy by 1.3% on average (at most 6.5%), and the excess volume by 0.03 Å (10% of its mean). Relaxing 13 again, with no symmetry and the program's own tolerances and test for saddles, left 12 within 0.5%, while one grain of the other transformed. On six, VASP's r²SCAN was within 3% of our DFT code's in the work of separation, and in the energy within 4%, or 0.003 J/m² for a twin of 0.02.", "doubts": ["Some of these results are doubtful; see the notes after them."], "geometry": {"relation": "The upper grain is the lower one turned by 180° about the boundary's normal.", "disorientation_deg": 48.9, "lower_grain's_directions": {"x": "[11-2]", "y": "[1 13 7]"}, "r²SCAN_lattice_constants_A": [3.305, 3.305, 3.305], "in_series": ["symmetric tilt about [11-2], at 70.0° (the tilt angle, which is 0° on (1-10))"]}, "boundary_energy_J_m2": {"r²SCAN": 1.358, "PBEsol": 1.407, "RPBE": 1.256}, "work_of_separation_J_m2": {"r²SCAN": 4.47, "PBEsol": 4.57, "RPBE": 3.83}, "agreement": "The methods agree on the sign of the boundary's energy, and span 11% of r²SCAN's value. The methods agree on the sign of the work of separation, and span 17% of r²SCAN's value.", "r²SCAN_plain_faces": {"about": "r²SCAN relaxed the perfect crystal's slab, 14 Å thick or more and in its smallest repeat, at the flat cut on this plane that the potential found weakest. Where the grains' planes differ, it's the mean of their two slabs. The work to those faces is the work of that cleaving less the boundary's energy.", "work_of_cleaving_the_perfect_crystal_J_m2": 5.81, "work_of_separation_to_those_faces_J_m2": 4.45}, "r²SCAN_form": {"about": "A bond joins atoms within 3.99 Å. An atom is disturbed if its nearest shells, of twelve or more atoms, lie, as a root mean square, over a tenth of the shortest bond from their places in either grain. A hole's radius is the distance from its middle to the nearest nucleus. Counts are for one boundary.", "excess_volume_A3_per_A2": 0.18, "repeat_in_coincidence_cells": 2, "repeat's_area_A2": 132.0, "the_boundary's_plane_is": "no mirror or glide plane", "disturbed_atoms_per_nm2": 34.9, "net_bonds_missing_per_nm2": 7.6, "bonds_cut_in_separation_per_nm2": 56.8, "shortest_distances_A": {"bicrystal": {"Ta–Ta": 2.55}, "bulk": {"Ta–Ta": 2.86}}, "roomiest_hole's_radius_A": {"bicrystal": 2.27, "bulk": 1.85}}, "r²SCAN_sites": {"about": "The 12 most disturbed of the boundary's unlike sites, and then the bulk's.", "columns": ["element", "height_over_the_boundary_A", "in_each_repeat", "bonds", "shortest_bond_A", "mean_bond_A", "voronoi_volume_A3", "bader_charge_e"], "rows": [["Ta", -0.04, 1, 12, 2.73, 2.9, 16.8, -0.21], ["Ta", -0.04, 1, 13, 2.72, 3.0, 17.9, -0.07], ["Ta", -0.04, 1, 13, 2.72, 3.06, 17.8, -0.36], ["Ta", -0.04, 1, 17, 2.82, 3.29, 20.8, 0.36], ["Ta", -1.52, 1, 14, 2.69, 3.07, 17.4, -0.03], ["Ta", 1.45, 1, 14, 2.69, 3.06, 17.4, -0.02], ["Ta", -0.06, 1, 15, 2.77, 3.17, 19.6, 0.15], ["Ta", -0.03, 1, 12, 2.76, 2.88, 16.7, -0.15], ["Ta", -0.03, 1, 12, 2.68, 2.93, 17.2, -0.12], ["Ta", -0.04, 1, 15, 2.9, 3.15, 20.0, 0.35], ["Ta", -0.04, 1, 14, 2.78, 3.18, 21.3, 0.28], ["Ta", -0.04, 1, 13, 2.73, 3.02, 18.1, 0.02], ["Ta", "bulk", null, 14, 2.86, 3.05, 18.0, 0.0]]}, "r²SCAN_other_forms": [{"repeat_in_coincidence_cells": 2, "boundary_energy_J_m2": 1.416, "excess_volume_A3_per_A2": 0.17}, {"repeat_in_coincidence_cells": 2, "boundary_energy_J_m2": 1.417, "excess_volume_A3_per_A2": 0.19}], "r²SCAN_structure": {"about": "The relaxed bicrystal, in Cartesian Å. One boundary lies at z = 12.76, and the other at about 0.", "cell": [[13.492, -8.151, 0.0], [2.698, 8.151, 0.0], [0.0, 0.0, 25.518]], "atoms": ["Ta 13.33 0.56 1.24", "Ta 6.70 -3.86 1.27", "Ta 5.43 0.80 1.37", "Ta 9.32 -3.04 1.41", "Ta 2.93 4.89 1.45", "Ta 8.15 1.48 1.53", "Ta 13.36 -6.77 1.60", "Ta 11.89 -2.10 1.69", "Ta 3.89 -2.21 2.23", "Ta 2.63 2.15 2.36", "Ta 10.76 2.13 2.40", "Ta 14.73 -1.40 2.59", "Ta 6.72 -1.36 2.62", "Ta 13.62 -4.20 2.67", "Ta 10.79 -5.07 2.69", "Ta 5.29 3.27 2.72", "Ta 1.38 -0.74 2.85", "Ta 9.41 -0.63 2.94", "Ta 8.01 3.78 3.46", "Ta 12.13 0.11 3.63", "Ta 4.01 0.17 3.70", "Ta 8.06 -3.51 3.91", "Ta 2.61 4.59 4.10", "Ta 12.10 -7.19 4.11", "Ta 6.71 0.98 4.15", "Ta 10.77 -2.73 4.32", "Ta 5.30 5.40 4.58", "Ta 1.26 1.69 4.66", "Ta 9.40 1.68 4.73", "Ta 13.44 -2.00 4.95", "Ta 5.34 -1.94 5.02", "Ta 9.44 -5.64 5.21", "Ta 4.00 2.48 5.30", "Ta 2.66 7.01 5.52", "Ta 8.07 -1.17 5.52", "Ta 12.18 -4.84 5.65", "Ta 6.69 3.27 5.86", "Ta 10.78 -0.42 6.03", "Ta 2.65 -0.40 6.09", "Ta 14.81 -4.08 6.34", "Ta 9.42 4.06 6.35", "Ta 13.49 0.39 6.59", "Ta 5.36 0.40 6.66", "Ta 9.45 -3.29 6.85", "Ta 3.96 4.83 7.03", "Ta 13.48 -7.02 7.16", "Ta 8.08 1.14 7.18", "Ta 12.14 -2.49 7.39", "Ta 6.70 5.61 7.47", "Ta 10.80 1.92 7.69", "Ta 2.70 1.98 7.73", "Ta 6.75 -1.72 7.98", "Ta 14.88 -1.71 8.02", "Ta 10.84 -5.41 8.11", "Ta 5.37 2.71 8.36", "Ta 9.44 -1.00 8.55", "Ta 4.03 7.17 8.57", "Ta 13.53 -4.60 8.59", "Ta 8.08 3.49 8.79", "Ta 12.13 -0.18 9.00", "Ta 4.00 -0.14 9.04", "Ta 8.12 -3.80 9.26", "Ta 6.72 0.60 9.75", "Ta 14.77 0.74 9.84", "Ta 10.85 -3.27 9.97", "Ta 5.34 5.06 9.99", "Ta 2.53 4.19 9.99", "Ta 1.41 1.37 10.09", "Ta 9.42 1.34 10.09", "Ta 5.37 -2.17 10.28", "Ta 13.51 -2.16 10.33", "Ta 12.26 2.21 10.45", "Ta 4.23 2.07 10.95", "Ta 2.78 6.77 11.07", "Ta 7.96 -1.52 11.17", "Ta 13.25 -4.89 11.24", "Ta 6.75 2.98 11.29", "Ta 10.69 -0.83 11.35", "Ta 2.80 -0.60 11.44", "Ta 9.34 3.81 11.48", "Ta 9.28 -3.54 12.70", "Ta 13.47 -7.35 12.72", "Ta 5.65 0.06 12.72", "Ta 11.07 -5.65 12.72", "Ta 4.37 -2.63 12.72", "Ta 4.21 4.63 12.72", "Ta 14.85 -3.02 12.72", "Ta 2.20 2.48 12.72", "Ta 13.48 -0.31 12.72", "Ta 12.00 -2.84 12.73", "Ta 10.94 1.68 12.73", "Ta 8.28 0.95 12.74", "Ta 2.86 -0.56 14.00", "Ta 9.49 3.86 14.03", "Ta 10.76 -0.80 14.13", "Ta 6.87 3.04 14.17", "Ta 13.26 -4.89 14.21", "Ta 8.04 -1.48 14.29", "Ta 2.83 6.77 14.36", "Ta 4.31 2.10 14.45", "Ta 12.30 2.21 14.99", "Ta 13.56 -2.15 15.12", "Ta 5.43 -2.13 15.16", "Ta 1.46 1.40 15.35", "Ta 9.48 1.36 15.38", "Ta 2.57 4.20 15.43", "Ta 5.40 5.07 15.45", "Ta 10.90 -3.27 15.48", "Ta 14.81 0.74 15.61", "Ta 6.78 0.63 15.70", "Ta 8.18 -3.78 16.22", "Ta 4.06 -0.11 16.39", "Ta 12.18 -0.17 16.46", "Ta 8.13 3.51 16.67", "Ta 13.58 -4.59 16.86", "Ta 4.09 7.19 16.87", "Ta 9.48 -0.98 16.91", "Ta 5.42 2.73 17.08", "Ta 10.89 -5.40 17.34", "Ta 14.93 -1.69 17.42", "Ta 6.79 -1.68 17.48", "Ta 2.75 2.00 17.71", "Ta 10.85 1.94 17.78", "Ta 6.75 5.64 17.97", "Ta 12.19 -2.48 18.06", "Ta 13.53 -7.01 18.28", "Ta 8.12 1.17 18.28", "Ta 4.01 4.84 18.41", "Ta 9.50 -3.27 18.62", "Ta 5.41 0.42 18.79", "Ta 13.54 0.40 18.85", "Ta 1.38 4.08 19.10", "Ta 6.77 -4.06 19.11", "Ta 2.70 -0.39 19.35", "Ta 10.83 -0.40 19.42", "Ta 6.74 3.29 19.61", "Ta 12.23 -4.83 19.79", "Ta 2.71 7.02 19.92", "Ta 8.11 -1.14 19.94", "Ta 4.05 2.49 20.15", "Ta 9.49 -5.61 20.23", "Ta 5.39 -1.92 20.45", "Ta 13.49 -1.98 20.49", "Ta 9.44 1.72 20.74", "Ta 1.31 1.71 20.78", "Ta 5.35 5.41 20.87", "Ta 10.82 -2.71 21.12", "Ta 6.75 1.00 21.31", "Ta 12.16 -7.17 21.33", "Ta 2.66 4.60 21.35", "Ta 8.11 -3.49 21.54", "Ta 4.06 0.18 21.76", "Ta 12.19 0.14 21.80", "Ta 8.07 3.80 22.02", "Ta 9.47 -0.60 22.51", "Ta 1.42 -0.74 22.60", "Ta 5.34 3.27 22.73", "Ta 10.85 -5.06 22.75", "Ta 13.66 -4.19 22.75", "Ta 14.78 -1.37 22.84", "Ta 6.77 -1.34 22.85", "Ta 10.82 2.17 23.03", "Ta 2.68 2.16 23.09", "Ta 3.93 -2.21 23.21", "Ta 11.96 -2.07 23.71", "Ta 13.41 -6.77 23.83", "Ta 8.23 1.52 23.93", "Ta 2.94 4.89 24.00", "Ta 9.44 -2.98 24.05", "Ta 5.50 0.83 24.11", "Ta 13.39 0.60 24.20", "Ta 6.85 -3.81 24.24", "Ta 6.91 3.54 25.46", "Ta 10.54 -0.06 25.48", "Ta 5.12 5.65 25.48", "Ta 2.72 7.35 25.48", "Ta 11.82 2.63 25.48", "Ta 11.98 -4.63 25.48", "Ta 1.34 3.02 25.48", "Ta 13.99 -2.48 25.48", "Ta 2.71 0.31 25.48", "Ta 4.19 2.84 25.49", "Ta 5.25 -1.68 25.49", "Ta 7.91 -0.95 25.50"]}, "notes_on_the_results": {"doubts": ["A lower candidate was set aside, since its grains had distorted to their middles or its relaxation hadn't ended.", "The grains are distorted even in their middles (an atom's neighbours lie up to 0.30 Å from their places), so the two boundaries interact. ", "Its other forms may differ from it only in their grains' thickness.", "In r²SCAN the cleaved cell is spin-polarised."]}, "run_times": ["search for the boundary's low forms, on the learned potential NEP89 (in LAMMPS) and the learned potential PET-MAD, 4 runs: 1,001 to 1,298 s each on 16 vCPUs (AMD EPYC, Intel Xeon).", "r²SCAN relaxation of the bulk, in our DFT code (1 atoms): 16 s on 16 vCPUs (AMD EPYC).", "r²SCAN relaxation of one form of the boundary, with single points of it and of the perfect crystal, in our DFT code, 4 runs (184 to 190 atoms): 819 to 3,550 s each on 32 vCPUs (AMD EPYC, Intel Xeon).", "r²SCAN relaxation of one form of the boundary, with single points of it and of the perfect crystal, in our DFT code, 3 runs (94 to 96 atoms): 501 to 1,097 s each on 16 vCPUs (AMD EPYC, Intel Xeon).", "r²SCAN relaxation of one form of the boundary, with single points of it and of the perfect crystal, in our DFT code, 2 runs (186 to 194 atoms): 62 to 69 s each on one H100.", "r²SCAN single points of the bicrystal and the perfect crystal, in our DFT code, 3 runs (184 to 190 atoms): 150 to 183 s each on one H100.", "search for the weakest cut, on the learned potential PET-MAD (184 atoms): 215 s on 16 vCPUs (AMD EPYC).", "r²SCAN relaxation and single point of the cleaved cell, in our DFT code, 3 runs (52 to 184 atoms): 87 to 1,661 s each on one H100.", "PBEsol relaxation of the bulk, in our DFT code (1 atoms): 15 s on 16 vCPUs (AMD EPYC).", "PBEsol single points of the bicrystal and the perfect crystal, in our DFT code (184 atoms): 91 s on one H100.", "PBEsol single point of the cleaved cell, in our DFT code (184 atoms): 71 s on one H100.", "RPBE relaxation of the bulk, in our DFT code (1 atoms): 19 s on 16 vCPUs (AMD EPYC).", "RPBE single points of the bicrystal and the perfect crystal, in our DFT code (184 atoms): 100 s on one H100.", "RPBE single point of the cleaved cell, in our DFT code (184 atoms): 91 s on one H100.", "search for the perfect crystal's weakest flat cut, on the learned potential PET-MAD (52 atoms): 34 s on 8 vCPUs (AMD EPYC)."]}